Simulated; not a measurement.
{"formula": "MnRh2Al8", "space_group": "Immm", "property": "magnetic ground state among collinear orders", "method": {"name": "r²SCAN", "program": "dft", "known_error": "On metals of V to Ni other than oxides and halides in our tests, it told rightly whether a magnet has a net moment or is an antiferromagnet in 82 of 96, made strong magnets' net moments 14% too large on average, and gave moments to 13 of 22 that have no magnetic order. Its competing phases and elements may have used any of our builds. Put on one zero, their energies agreed within 0.13 meV per atom in nine of ten, but about one magnetic run in fifty ended in another state."}, "notes": ["The moments are spins alone, and a site's is that within a sphere whose radius is about 0.4 of its atom's shortest bond.", "A label such as Al2 counts that element's sites, in the structure's order.", "Plain r²SCAN's moments in the antiferromagnetic metals that we tested were about right where the measured ones are large, but 1 to 2 μB too high where those are about 2 μB or less. Plain r²SCAN also gives moments, small or large, to many metals that have no magnetic order."], "caution": "Some of these results are doubtful; see the notes after them.", "structure": {"cell": {"a": 3.956, "b": 7.33, "c": 11.187}, "sites": [["Mn", "2a", 0, 0, 0], ["Rh", "4i", 0, 0, 0.3031], ["Al", "4h", 0, 0.1907, 0.5], ["Al", "4j", 0.5, 0, 0.148], ["Al", "8l", 0, 0.2755, 0.1586]], "relaxed_in": "r²SCAN", "starting_structure": "a calculated one from the Alexandria database"}, "values": {"magnetic_order": "antiferromagnetic", "kind_of_order_is_decided_in_this_method": true, "net_moment_μB_per_formula_unit": 0.0, "site_moments_μB": {"Mn": [2.56, -2.56], "Al2": [0.04, -0.04]}, "list_of_orders": [{"order": "the ground state's order (spins opposed in none of the Mn–Mn pairs at 3.96 Å, half at 6.97 Å and all at 7.33 Å)", "energy_meV_per_magnetic_atom": -11.4}, {"order": "spins opposed in none of the Mn–Mn pairs at 3.96 Å, all at 6.97 Å and none at 7.33 Å", "energy_meV_per_magnetic_atom": -4.2}, {"order": "parallel spins", "energy_meV_per_magnetic_atom": 0}, {"order": "spins opposed in all of the Mn–Mn pairs at 3.96 Å, half at 6.97 Å and all at 7.33 Å", "energy_meV_per_magnetic_atom": 74}]}, "ground_state": {"method": "r²SCAN", "program": "dft", "energy_above_hull_meV_per_atom": 25}, "notes_on_the_results": {"notes": ["By their coarse meshes of k-points, the list's energies can be several meV off.", "Spins are parallel out to 3.96 Å, and opposed in half of the Mn–Mn pairs at 6.97 Å and in all at 7.33 Å. The spins form alternating (011) layers, 6.1 Å apart.", "This is the lowest state found from ten collinear starts. The list's distances and energies, per Mn, are from rougher runs with fewer k-points, on the structure relaxed from parallel spins. With the full k-points, and relaxed only where that promised a gain, this state lies 19.3 meV per Mn below parallel spins. Relaxing this order promised next to no gain, so its structure is the one to which the parallel start relaxed. The list leaves out further states, from +78 up."]}}